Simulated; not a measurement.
{"formula": "Er4Ir7Ge6", "space_group": "Im-3m", "property": "orbital make-up of the electronic states", "method": {"name": "r²SCAN, with Löwdin's projections of the states", "program": "our DFT code", "known_error": "In our tests on 61 crystals, our DFT code and VASP agreed within 0.05 eV on a centre and 1 point on a share nine times in ten, but another choice of orbitals often changes a share by 10 to 60% of itself, and typically moves a centre by 0.1 eV, or by 0.3 for an early metal's d and 0.7 for a metal's p."}, "notes": ["Our DFT code projects the states on free atoms' orbitals, made orthogonal by Löwdin's method, and our own script averages over energy, so counts and shares are approximate.", "A shell's centre is the mean energy of the middle 80% of its filled states, over all its element's atoms, and its marks are the means around their 10% and 90% points. Its count includes its share of the bonds, so a formally empty shell has one too.", "Energies are from the Fermi level, and states are counted down to −12 eV, or −17 for Er 5d, Ge 4s and Ge 4p. A shell may have gaps between its marks, so its centre is a mean and needn't be a level. Weight in a distant band can pull a mark far out, and the centre too.", "Densities of states are of both spins, and are converged to about 5%, except beside narrow peaks and in dips. Those at the Fermi level are averaged over about 0.1 eV, so beside a steep edge they take in its tail.", "The rest of the states lies in shells that aren't named, such as most elements' outer s, or in no orbital, as between the atoms. Most metals' empty p shells aren't projected on, so their neighbours' counts and shares take in part of that weight.", "The d shell of Er is wide enough to take in part of the neighbours' states, so its weight in the filled states and at the Fermi level can be too high.", "These states are calculated without spin–orbit coupling, which would split Ir 5d.", "The remaining notes are on the crystal's structure and ground state.", "Er is calculated as trivalent, with its 4f electrons held in the core, so their moment and levels are left out. Its PAW file is pslibrary's, regenerated with an added f projector that was set by agreement with VASP.", "The ground state's values with spin–orbit coupling are our DFT code's without it, plus the changes that VASP finds in r²SCAN, since our DFT code can't add it with our PAW files that hold 4f electrons in the core."], "structure": {"cell": {"a": 8.308}, "sites": [["Er", "8c", 0.25, 0.25, 0.25], ["Ir", "2a", 0, 0, 0], ["Ir", "12d", 0.25, 0, 0.5], ["Ge", "12e", 0.3181, 0, 0]], "relaxed_in": "r²SCAN", "starting_structure": "a calculated one from the Materials Project"}, "values": {"filled_shells": {"Er 5d": {"electrons_per_atom": 2.2, "centre_eV": -3.61, "lower_mark_eV": -8.3, "upper_mark_eV": -0.9}, "Ir 5d": {"electrons_per_atom": 8.0, "centre_eV": -3.05, "lower_mark_eV": -5.4, "upper_mark_eV": -1.1}, "Ge 4s": {"electrons_per_atom": 1.3, "centre_eV": -9.51, "lower_mark_eV": -11.3, "upper_mark_eV": -4.7}, "Ge 4p": {"electrons_per_atom": 2.9, "centre_eV": -3.84, "lower_mark_eV": -6.6, "upper_mark_eV": -1.1}}, "states_at_the_fermi_level_per_eV_per_atom": 0.29, "mean_states_per_eV_per_atom_in_ranges_from_the_fermi_level": {"−1.5 to 0 eV": 0.59, "−0.3 to 0 eV": 0.29, "0 to 0.3 eV": 0.31, "0 to 1.5 eV": 0.26}, "shares_at_the_fermi_level_percent": {"Ir 5d": 49, "Er 5d": 27, "Ge 4p": 14, "Ge 4s": 1, "the rest": 9}, "states_at_the_fermi_level_per_eV_per_atom_of_its_element": {"Er 5d": 0.34, "Ir 5d": 0.35, "Ge 4s": 0.008, "Ge 4p": 0.11}}, "ground_state": {"method": "r²SCAN", "program": "our DFT code", "energy_above_hull_meV_per_atom": 0, "magnetic_order_without_4f_moments": "none"}, "notes_on_the_results": {"notes": ["Within 1.5 eV of the Fermi level the density of states, per eV and atom and averaged over about 0.1 eV, is highest (1.22) at −1.30 eV. Within 1.5 eV of the Fermi level it is lowest (0.100) at +0.65 eV."]}, "run_times": {"this_property": ["Our DFT code, r²SCAN single point with density of states (17 atoms, 6×6×6 k-mesh, 11×11×11 k-mesh for the density of states): 16 s on 16 vCPUs (AMD EPYC)."]}}